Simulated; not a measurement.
{"formula": "HgTiO3", "space_group": "R-3c", "property": "Seebeck coefficient against doping and temperature", "of": {"carriers": "electrons"}, "method": {"name": "Boltzmann equation at a constant relaxation time, on HSE06's bands with spin–orbit coupling, as our own script fitted them to its levels and r²SCAN's", "program": "The DFT code and BoltzTraP2 26.3.1", "known_error": "In our only tests with gaps over 1 eV in r²SCAN, on three oxides and TiCoSb, whose gaps reach 2.2 eV, it fell short of all 14 measured coefficients, typically by a third."}, "notes": ["BoltzTraP2 interpolated the bands from 70 k-points that symmetry leaves distinct, and misses further points near the edges by about 1 meV.", "Each mass is that of one parabolic band with as many electrons and the same conductivity or Seebeck coefficient.", "The values without an axis are for grains of all orientations side by side.", "While one sign of carrier conducts, the coefficient depends on how the relaxation time changes with energy, and not on its length. The second set of values has scattering in proportion to the density of states, which in doped crystals missed measurements by more, nearly always falling short, and sometimes had the wrong sign.", "Doping only moves the Fermi level in the static crystal's bands, which is crude at 10²¹ per cm³. Phonon drag and polarons are left out, and whether the crystal can be so doped or so heated isn't calculated.", "The remaining notes are on the crystal's structure and ground state.", "The measured crystal that matches it was made under high pressure, and may be only metastable at normal pressure.", "A real form can lie above another if it is made at high pressure or temperature. DFT can also misrank two forms, as r²SCAN puts rutile above anatase, and hcp Co above bcc.", "The gap in r²SCAN is typically 20 to 30% too narrow, by our tests."], "caution": "Some of these results are doubtful; see the notes after them.", "values": {"net_doping_per_cm3": [1e+18, 1e+19, 1e+20, 1e+21], "seebeck_coefficient_microvolt_per_K": {"300 K": [-394, -205, -66, null], "600 K": [-486, -291, -120, -63], "900 K": [-546, -350, -171, -103]}, "seebeck_coefficient_with_scattering_by_density_of_states_microvolt_per_K": {"300 K": [-339, -157, -35, null], "600 K": [-429, -236, -71, 41], "900 K": [-481, -285, -104, 29]}, "seebeck_coefficient_by_axis_microvolt_per_K": {"a": {"300 K": [-394, -205, -66, null], "600 K": [-486, -291, -119, -49], "900 K": [-543, -346, -165, -85]}, "c": {"300 K": [-391, -202, -65, null], "600 K": [-487, -293, -128, -104], "900 K": [-563, -368, -198, -154]}}, "conductivity_over_relaxation_time_1e18_per_ohm_m_s": {"300 K": [0.064, 0.63, 5.7, null], "600 K": [0.059, 0.58, 5.3, 27], "900 K": [0.053, 0.52, 4.8, 27]}, "conductivity_over_relaxation_time_by_axis_1e18_per_ohm_m_s": {"a": {"300 K": [0.081, 0.8, 7.2, null], "600 K": [0.075, 0.74, 6.7, 30], "900 K": [0.067, 0.66, 6.0, 30]}, "c": {"300 K": [0.03, 0.3, 2.6, null], "600 K": [0.028, 0.27, 2.5, 21], "900 K": [0.025, 0.25, 2.4, 21]}}, "fermi_level_above_the_conduction_band_bottom_eV": {"300 K": [-0.05, 0.02, 0.15, null], "600 K": [-0.16, -0.04, 0.14, 0.49], "900 K": [-0.3, -0.12, 0.1, 0.44]}, "conductivity_mass_in_electron_masses": {"300 K": [0.44, 0.45, 0.5, null], "600 K": [0.48, 0.48, 0.53, 1.0], "900 K": [0.53, 0.54, 0.59, 1.1]}, "seebeck_mass_in_electron_masses": {"300 K": [0.46, 0.46, 0.48, null], "600 K": [0.47, 0.48, 0.49, 1.1], "900 K": [0.5, 0.5, 0.53, 1.2]}, "highest_power_factor_over_relaxation_time_1e10_W_per_m_K2_s": {"300 K": 3.0, "600 K": 11, "900 K": 29}, "doping_at_that_power_factor_per_cm3": {"300 K": 3e+19, "600 K": 1e+21, "900 K": 1e+21}, "seebeck_coefficient_at_that_power_factor_microvolt_per_K": {"300 K": -132, "600 K": -63, "900 K": -103}, "with_a_coefficient_of_at_least_100_microvolt_per_K": {"highest_power_factor_over_relaxation_time_1e10_W_per_m_K2_s": {"600 K": 7.8}, "doping_at_that_power_factor_per_cm3": {"600 K": 7e+19}, "seebeck_coefficient_at_that_power_factor_microvolt_per_K": {"600 K": -142}}, "gap_of_these_bands_eV": 2.73}, "structure": {"cell": {"a": 5.385, "c": 13.64}, "sites": [["Hg", "6a", 0, 0, 0.25], ["Ti", "6b", 0, 0, 0], ["O", "18e", 0.4166, 0, 0.25]], "relaxed_in": "r²SCAN", "starting_structure": "a measured one from the Crystallography Open Database"}, "ground_state": {"method": "r²SCAN", "program": "dft", "energy_above_hull_meV_per_atom": 73, "magnetic_order": "none"}, "notes_on_the_results": {"notes": ["The bands are r²SCAN's, corrected by a fit to HSE06's own levels at 52 k-points. Near the edges the fit misses a point that is left out of it by about 2 meV, on average.", "The bands have a gap of 2.73 eV, against a gap of 1.75 eV in r²SCAN with spin–orbit coupling.", "Within 0.3 eV of their bottom, the conduction bands have minima at Γ (one valley).", "A null Seebeck coefficient at one doping is where the Fermi level would lie over 0.5 eV beyond the gap, which wasn't calculated.", "The highest power factor is sought among the dopings of 10¹⁷ to 10²¹ per cm³ that give the coefficient the carriers' own sign, and leave the Fermi level within 0.5 eV of the gap. At 600 and 900 K it is still rising at one of those limits. At 600 K its coefficient is under 100 μV/K in size, so the carriers' own conduction of heat would leave a poor thermoelectric.", "The remaining notes are on the crystal's structure and ground state.", "Another structure of this formula, one built by analogy with a form of CdTiO₃, in space group R-3, lies 19 meV per atom below the crystal."]}, "run_times": {"this_property": ["r²SCAN+SOC single point with band energies, 2 runs (10 atoms, 108 k-points): 7 s (bands at 37 k-points) and 14 s (bands at 44 k-points) on 16 vCPUs (Intel Xeon).", "r²SCAN+SOC single point with band energies, 2 runs (10 atoms, 108 k-points): 15 s (bands at 6 k-points) and 21 s (bands at 13 k-points) on 4 vCPUs (Intel Xeon).", "Gaussian-process model of a hybrid's correction to the bands, 3 runs: 1 to 2 s each on 4 vCPUs (Intel Xeon), summing to 4 s.", "HSE06+SOC single point with band energies, 2 runs (10 atoms, 3×3×3 k-mesh, light settings): 52 s (bands at 20 k-points) and 1.8 min (bands at 26 k-points) on 16 vCPUs (Intel Xeon).", "BoltzTraP2, band interpolation and Boltzmann transport (10 atoms, 10 bands, 70 irreducible k-points): 12 s on 4 vCPUs (Intel Xeon).", "BoltzTraP2, band interpolation and search for valleys (10 atoms, 10 bands, 70 irreducible k-points): 3 s on 4 vCPUs (Intel Xeon).", "Together these used 52 vCPU-minutes."]}}